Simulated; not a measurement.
{"formula": "Ru2MnSi", "space_group": "Fm-3m", "property": "phonon-limited electrical resistivity", "method": {"name": "Harmonic phonons and their coupling to each spin's electrons by linear response in PBEsol, without spin–orbit coupling, and then the Boltzmann equation with the spins held in the ground state's order, whose result our own script scales to the converged plasma energies", "program": "dft", "known_error": "It leaves out magnons and disorder of the spins, and in our tests it gave 0.24 to 0.79 times the measured resistivities of seven magnets that are ordered at 300 K, and Fe's current a polarisation of 21%, against 77% measured in a film (arXiv:2412.20531)."}, "notes": ["The mesh of phonons stands for a supercell 12 Å wide.", "The resistivity that is given without an axis is the inverse of the conductivity's mean over directions, any mean free path is a mean too, and each plasma energy a root mean square.", "Magnons and disorder of the spins are left out. They add to the resistivity and mix the two spins' currents, the more so the nearer the ordering temperature is, which isn't calculated here.", "A magnet's phonons are interpolated plainly, with no correction from the mesh for the Fermi surface, which can put λ a fifth or more off.", "These numbers are for spins that are held in order, which can itself make directions differ. If the real crystal orders only below 300 K, or not at all, then at 300 K its current isn't polarised, and any disordered moments may scatter more than the phonons do.", "It's in PBEsol since the DFT code's linear response in r²SCAN doesn't take magnets.", "The remaining notes are on the crystal's structure and ground state.", "r²SCAN can give a metal moments that are too large, or that the real one lacks, and can choose the wrong order."], "caution": "Some of these results are doubtful; see the notes after them.", "values": {"resistivity_300K_microohm_cm": 35, "principal_resistivity_300K_microohm_cm": [29, 29, 62], "current_weighted_mean_free_path_300K_nm": 3.9, "size_of_the_currents_spin_polarisation_percent": 0, "carriers_by_spin": {"each": {"plasma_energy_eV": 2.6, "states_at_fermi_level_per_eV_per_atom": 0.3, "electron_phonon_coupling_lambda": 0.43, "transport_electron_phonon_coupling": 0.42}}}, "structure": {"cell": {"a": 5.883}, "sites": [["Ru", "8c", 0.25, 0.25, 0.25], ["Mn", "4a", 0, 0, 0], ["Si", "4b", 0.5, 0.5, 0.5]], "relaxed_in": "r²SCAN", "starting_structure": "a calculated one from the Materials Cloud three-dimensional crystals database, as copied in the data set Massive Atomic Diversity"}, "ground_state": {"method": "r²SCAN", "program": "dft", "energy_above_hull_meV_per_atom": 0, "magnetic_order": "antiferromagnetic"}, "notes_on_the_results": {"notes": ["The values aren't for the structure given, but for the one to which it relaxes again in PBEsol, where its volume is 1.9% smaller. The moments within its atoms' spheres are 12% below the ground state's.", "The two spins conduct alike along every direction, so the current isn't polarised.", "Any mean free path isn't scaled to the converged plasma energies, and its convergence wasn't checked. With an eighth of the points on the mesh for the Fermi surface, the resistivity differs by up to 2%. For any spin that carries much of the current, the full mesh's density of states is within 3% of the converged one. The phonons' own mesh wasn't refined. At q = (0.25, 0.25, 0.75) and q = (0.25, 0.25, −0.25) in the reciprocal axes of the cell that is given, where a distortion would double the magnetic cell, the phonons are merely interpolated, so an instability there could be missed.", "The remaining notes are on the crystal's structure and ground state.", "In its magnetic order, a distortion shifts atoms by up to 0.01 Å, which is averaged out in the structure that is given."]}, "run_times": {"this_property": ["PBEsol single point, 2 runs (8 atoms, spin-polarised): 6 s (108 k-points) and 14 s (864 k-points) on 4 vCPUs (AMD EPYC).", "PBEsol relaxation (8 atoms, 392 k-points, spin-polarised, 6 steps): 11 s on 16 vCPUs (AMD EPYC).", "PBEsol DFPT electron–phonon coupling with its ground state and Boltzmann resistivity (8 atoms, 432 k-points, 16-point q-mesh, 8,192-point fine k- and q-mesh, spin-polarised): 24 min on 60 vCPUs (AMD EPYC).", "Together these used 24 vCPU-hours."]}}